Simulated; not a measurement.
{"formula": "LaY4Mg", "space_group": "P4/mmm", "property": "plasma frequency and Fermi velocity", "method": {"name": "r²SCAN", "program": "The DFT code and BoltzTraP2 26.3.1", "known_error": "In our tests on 28 metals, its plasma frequencies missed the measured ones by 13% in the median and were mostly too high, most of all in the magnets Fe and FeSn, at 1.7 and 2.6 times the measured."}, "notes": ["BoltzTraP2 interpolated the bands from 128 irreducible k-points. The sums over the Fermi surface are at 300 K, without spin–orbit coupling. The plasma frequency is Drude's, unscreened. All electrons are taken to have one mean free path λ, which isn't calculated. Correlations that make electrons heavier are left out.", "These are the figures of the magnetic order that is given, and can change much with that order.", "The remaining notes are on the crystal's structure and ground state.", "r²SCAN can give a metal moments that are too large, or that the real one lacks, and can choose the wrong order."], "values": {"plasma_frequency_eV": 2.56, "rms_fermi_velocity_1e5_m_per_s": 3.02, "resistivity_times_mean_free_path_1e-16_ohm_m2": 23.5, "lowest_plasma_frequency_eV": 1.37, "highest_plasma_frequency_eV": 2.99, "resistivity_times_mean_free_path_along_best_axis_1e-16_ohm_m2": 17.3, "resistivity_times_mean_free_path_along_worst_axis_1e-16_ohm_m2": 84.6}, "structure": {"cell": {"a": 3.77, "c": 13.674}, "sites": [["La", "1a", 0, 0, 0], ["Y", "2g", 0, 0, 0.3558], ["Y", "2h", 0.5, 0.5, 0.1816], ["Mg", "1d", 0.5, 0.5, 0.5]], "relaxed_in": "r²SCAN", "starting_structure": "a calculated one from the Alexandria database"}, "ground_state": {"method": "r²SCAN", "program": "dft", "energy_above_hull_meV_per_atom": 24, "magnetic_order": "antiferromagnetic"}, "notes_on_the_results": {"notes": ["The plasma frequency is 2.99 eV in the ab plane and 1.37 along c, with a root mean square of 2.56. On their own k-mesh, these sums have 0.89 states per eV and atom at the Fermi level.", "The resistivity times λ is 17.3 × 10⁻¹⁶ Ω m² in the ab plane and 84.6 along c, with a harmonic mean of 23.5."]}, "run_times": {"this_property": ["r²SCAN single point with band energies, 3 runs (6 atoms, 484 k-points, spin-polarised): from 21 s (bands at 56 k-points) to 33 s (bands at 128 k-points) on 16 vCPUs, summing to 77 s.", "BoltzTraP2, band interpolation and Boltzmann transport, 2 runs (6 atoms, 12 bands): 3 s (56 irreducible k-points) and 3 s (128 irreducible k-points) on 4 vCPUs (Intel Xeon).", "Together these used 21 vCPU-minutes."]}}